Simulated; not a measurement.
{"formula": "Sr2MgAu3In4", "space_group": "P-4m2", "property": "relaxed structure and formation energy", "method": {"name": "r²SCAN", "program": "our DFT code", "known_error": "On alloys and other crystals with few anions or none in our tests, it missed measured formation enthalpies by 0.05 eV per atom and volumes by 1.5% on average. Its competing phases and elements may have used any of our builds. Put on one zero, their energies agreed within 0.13 meV per atom in nine of ten, but about one magnetic run in fifty ended in another state."}, "notes": ["A learned potential took the relaxation's first steps, and DFT finished it. No distortion of lower symmetry was looked for, except any that an order of spins or orbitals brings, so the crystal may be unstable against one.", "The values with spin–orbit coupling rest on a further run, with no atom moved. All the others leave it out. In our tests on six compounds, our DFT code and VASP differed by 0.01 eV per atom on average in the coupling's effect on the formation energy.", "The hull is built from a list of measured and predicted phases of these elements, in the same method. Most of those were relaxed by a learned potential and then loosely by DFT, which in a few left the potential's cell as it was.", "In our tests the cohesive energies of 22 transition metals missed by 0.4 eV per atom on average, and a compound carries its elements' errors in proportion.", "The states at the Fermi level are averaged over about 0.1 eV.", "A label such as Au1 counts that element's sites, in the structure's order.", "Our list of phases has no other structure of this formula, so none was compared."], "values": {"formation_energy_eV_per_atom": -0.571, "energy_above_hull_meV_per_atom": 64, "cohesive_energy_eV_per_atom": 3.09, "band_gap_eV": 0.0, "states_at_fermi_level_per_eV_per_atom": 0.48, "unenhanced_sommerfeld_coefficient_mJ_per_K2_per_mol_of_atoms": 1.14, "density_g_per_cm3": 8.24, "volume_Å3_per_atom": 25.18, "magnetic_order": "none", "formation_energy_with_spin_orbit_eV_per_atom": -0.583, "band_gap_with_spin_orbit_eV": 0.0, "states_at_fermi_level_with_spin_orbit_per_eV_per_atom": 0.49, "dimensions_of_bonding": 3, "is_polar": false, "nearest_neighbours_Å": {"Au–In": 2.72, "Mg–In": 2.86, "Sr–Au": 3.44}, "neighbours": {"Sr": "6 Au (4 at 3.44 and 2 at 3.91 Å), 8 In (4 at 3.50 and 4 at 3.74 Å) and 2 Mg at 3.91 Å", "Mg": "4 In at 2.86 Å, 4 Au at 3.19 Å and 4 Sr at 3.91 Å [distorted cuboctahedron]", "Au1": "4 In at 2.86 Å, 4 Mg at 3.19 Å and 4 Sr at 3.91 Å [distorted cuboctahedron]", "Au2": "5 In (1 at 2.72 and 4 at 2.83 Å) and 4 Sr at 3.44 Å", "In1 and In2": "4 Au at 2.83 Å, 4 In at 3.19 Å and 4 Sr at 3.74 Å [distorted cuboctahedron]", "In3": "3 Au (1 at 2.72 and 2 at 2.86 Å), 2 Mg at 2.86 Å and 4 Sr at 3.50 Å"}, "lowest_mixture_of_other_formulas": [{"formula": "Sr2Au3In4", "space_group": "P-62m", "share_of_atoms": 0.6, "formation_energy_eV_per_atom": -0.649, "structure_is_from": "the Materials Project"}, {"formula": "MgAu", "space_group": "Pm-3m", "share_of_atoms": 0.2, "formation_energy_eV_per_atom": -0.61, "structure_is_from": "the Materials Project"}, {"formula": "SrIn2", "space_group": "P6_3/mmc", "share_of_atoms": 0.2, "formation_energy_eV_per_atom": -0.621, "structure_is_from": "the Materials Project"}], "energy_above_that_mixture_meV_per_atom": 64}, "structure": {"cell": {"a": 4.517, "c": 12.344}, "sites": [["Sr", "2g", 0, 0.5, 0.2585], ["Mg", "1a", 0, 0, 0], ["Au", "1b", 0.5, 0.5, 0], ["Au", "2g", 0, 0.5, 0.6378], ["In", "1c", 0.5, 0.5, 0.5], ["In", "1d", 0, 0, 0.5], ["In", "2g", 0, 0.5, 0.8582]], "relaxed_in": "r²SCAN", "before_relaxation": {"source": "a calculated one from the Alexandria database", "space_group": "P-4m2", "cell": {"a": 4.552, "c": 12.458}, "sites": [["Sr", "2g", 0, 0.5, 0.2589], ["Mg", "1a", 0, 0, 0], ["Au", "1b", 0.5, 0.5, 0], ["Au", "2g", 0, 0.5, 0.6389], ["In", "1c", 0.5, 0.5, 0.5], ["In", "1d", 0, 0, 0.5], ["In", "2g", 0, 0.5, 0.8586]]}}, "notes_on_the_results": {"notes": ["The formation energy is relative to fcc Sr (ferromagnetic in r²SCAN, unlike the real metal; the moments lower that metal by about 8 meV per Sr atom), hcp Mg, fcc Au and tetragonal In.", "No lower state came from starting with parallel or opposed spins."]}, "run_times": {"relaxation_and_ground_state": ["The learned potential PET-MAD, first guess at the structure, which DFT may not use (10 atoms): 14 s on 4 vCPUs (AMD EPYC).", "Our DFT code, r²SCAN single point, 10 runs (10 atoms): from 14 s (128 k-points, light settings) to 33 s (128 k-points, spin-polarised, light settings) on 4 vCPUs (AMD EPYC), summing to 3.8 min.", "Our DFT code, r²SCAN single point, 2 runs (20 atoms, 64 k-points, spin-polarised, light settings): 18 to 23 s each on 16 vCPUs (AMD EPYC).", "Our DFT code, r²SCAN relaxation (10 atoms, 144 k-points, 5 steps): 29 s on 4 vCPUs (AMD EPYC).", "Our DFT code, r²SCAN single point with band energies (10 atoms, 196 k-points, bands at 111 k-points): 19 s on 16 vCPUs (AMD EPYC).", "Our DFT code, r²SCAN single point with density of states (10 atoms, 147 k-points, 1,176-point k-mesh for the density of states): 17 s on 16 vCPUs (AMD EPYC).", "Our DFT code, r²SCAN+SOC single point with density of states (10 atoms, 147 k-points, 1,176-point k-mesh for the density of states): 55 s on 16 vCPUs (AMD EPYC).", "Together these used 53 vCPU-minutes."]}}